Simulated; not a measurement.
{"formula": "Tc", "space_group": "P6_3/mmc", "property": "relaxed structure and ground state", "method": {"name": "r²SCAN+D4", "program": "dft", "in_general": "The crystal is relaxed with density functional theory in a plane-wave PAW code, using r²SCAN+D4, with spin. That is r²SCAN, a meta-GGA functional, with the D4 correction for dispersion forces. DFT starts from a learned potential's guess (PET-MAD or PET-OMat) where that lies near the starting structure, and from the starting structure too where the guess goes far. A few collinear magnetic orders are tried wherever a moment survives, and the relaxation keeps the starting symmetry unless such an order lowers it. All this is at 0 K, for perfectly ordered crystals, without zero-point energy, spin–orbit coupling or a Hubbard U. D4 adds an attraction between pairs of atoms, whose strength goes by their elements, their numbers of neighbours and their estimated charges, and a term for triples. For many elements the pairs' strength can change abruptly with the number of neighbours, which put steps of up to 40 meV per atom in the energies of their measured crystals as we scaled the cells. Such steps turned up with Be, Na, Mg, K, Ca, Cr, Mn, Fe, Co, Ni, Rb, Sr, Tc, Ru, Pd, In, Sn, Cs, Ba, Eu, Re, Os, Tl and Pb, though seldom with some of them. Smaller ones, of up to about 7 meV per atom, also turned up with some of the other elements, most often Mo and W."}, "notes": ["Technetium has no stable isotope, so this crystal is radioactive.", "The dispersion term of r²SCAN+D4 can change abruptly with an atom's number of neighbours. As we scaled measured crystals' cells, this put steps of up to 23 meV per atom in the energies of some with Tc. We didn't check this crystal or its elements' references for such a step. One could make its cell and energy wrong."], "structure": {"cell": {"a": 2.731, "c": 4.372}, "sites": [["Tc", "2c", "1/3", "2/3", 0.25]], "relaxed_in": "r²SCAN+D4", "starting_structure": "a measured one from the Crystallography Open Database", "before_relaxation": {"space_group": "P6_3/mmc", "cell": {"a": 2.74, "c": 4.398}, "sites": [["Tc", "2c", "1/3", "2/3", 0.25]]}}, "values": {"volume_Å3_per_atom": 14.12, "density_g_per_cm3": 11.52, "formation_energy_eV_per_atom": 0.0, "band_gap_eV": 0.0, "magnetic_order": "none"}, "measured": ["Measured at an unlisted temperature: a = 2.740 Å and c = 4.398 Å (Trzebiatowski and Rudzinski, Journal of the Less-Common Metals 6, 244, 1964; COD 1541062). The relaxed volume is 1.2% smaller."], "notes_on_the_results": {"notes": ["Relaxed Tc: space group P6_3/mmc, 2 atoms in the primitive cell, 14.12 Å³ per atom, 11.52 g/cm³", "Neighbours: Tc has 12 Tc (6 at 2.70 and 6 at 2.73 Å) [anticuboctahedron].", "Formation energy: 0.000 eV per atom, from hcp Tc (space group P6_3/mmc).", "Magnetism: no moments. No lower state came from starting with parallel spins.", "Band gap (r²SCAN+D4): none, so it is a metal. The density of states at the Fermi level, averaged over about 0.1 eV, is 0.89 per eV per atom."]}, "run_times": {"this_calculation": ["r²SCAN+D4 single point, 3 runs (2 atoms): from 2 s (2,250 k-points, light settings) to 6 s (2,250 k-points, spin-polarised, light settings) on 4 vCPUs (AMD EPYC), summing to 11 s.", "r²SCAN+D4 relaxation, 2 runs (2 atoms): 15 s (3,888 k-points, 6 steps) and 35 s (8,640 k-points, 5 steps) on 4 vCPUs.", "r²SCAN+D4 single point with band energies (2 atoms, 1,764 k-points, bands at 502 k-points): 4 s on 4 vCPUs (AMD EPYC).", "Together these used 4.3 vCPU-minutes."]}}